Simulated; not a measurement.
{"formula": "AgAu7Ga3", "space_group": "C2/m", "property": "electric field gradients and quadrupole couplings", "method": {"name": "r²SCAN", "program": "dft", "known_error": "These runs use's own PAW data, which differ from the ground state's."}, "notes": ["The gradients are for atoms at rest. Vzz is the tensor's principal value of largest size. A coupling is the size of eQVzz/h, for the isotope's tabulated quadrupole moment Q (Stone, IAEA, INDC(NDS)-0833, 2021). A site's number counts its element's sites in the structure's order.", "Spin–orbit coupling is left out, which can move the gradients at and beside Au. In our tests it moved some heavy elements' by next to nothing, and Bi's in Bi₂Se₃ by over half."], "caution": "Some of these results are doubtful; see the notes after them.", "structure": {"cell": {"a": 8.366, "b": 9.412, "c": 5.692, "beta": 114.25}, "sites": [["Ag", "2a", 0, 0, 0], ["Au", "2c", 0, 0, 0.5], ["Au", "4i", 0.3173, 0, 0.4549], ["Au", "8j", 0.1773, 0.2694, 0.1791], ["Ga", "2b", 0, 0.5, 0], ["Ga", "4h", 0, 0.2694, 0.5]], "relaxed_in": "r²SCAN", "starting_structure": "a calculated one from the Alexandria database"}, "values": {"sites": {"Ag": {"Vzz_1e21_V_per_m2": 6.2, "asymmetry": 0.95}, "Au1": {"Vzz_1e21_V_per_m2": -12.0, "asymmetry": 0.78, "Vzz_axis": "at 90° to its shortest bond (to Ga)", "isotope": "197Au", "quadrupole_coupling_size_MHz": 158, "highest_NQR_line_MHz": 86.6}, "Au2": {"Vzz_1e21_V_per_m2": -9.8, "asymmetry": 0.74, "Vzz_axis": "towards a neighbouring Au", "isotope": "197Au", "quadrupole_coupling_size_MHz": 130, "highest_NQR_line_MHz": 70.4}, "Au3": {"Vzz_1e21_V_per_m2": -10.3, "asymmetry": 0.79, "Vzz_axis": "at 21° to its shortest bond (to Ga)", "isotope": "197Au", "quadrupole_coupling_size_MHz": 136, "highest_NQR_line_MHz": 74.8}, "Ga1": {"Vzz_1e21_V_per_m2": 15.9, "asymmetry": 0.6, "isotope": "69Ga", "quadrupole_coupling_size_MHz": 65.6, "highest_NQR_line_MHz": 34.7}, "Ga2": {"Vzz_1e21_V_per_m2": 9.8, "asymmetry": 0.0, "isotope": "69Ga", "quadrupole_coupling_size_MHz": 40.5, "highest_NQR_line_MHz": 20.3}}}, "ground_state": {"method": "r²SCAN", "program": "dft", "energy_above_hull_meV_per_atom": 90, "magnetic_order": "none"}, "notes_on_the_results": {"notes": ["At Au1, a coarser mesh of k-points changes the gradient by 5%.", "At Au2, a coarser mesh of k-points changes the gradient by 6%.", "At Au3, a coarser mesh of k-points changes the gradient by 5%.", "By Löwdin's projections in the DFT code, Au1's d orbitals hold 9.70 electrons, and dxy + dx²−y² − (dxz + dyz)/2 − dz² is −0.01, with z along the axis of Vzz; Au2's d orbitals hold 9.67 electrons, and dxy + dx²−y² − (dxz + dyz)/2 − dz² is +0.01, with z along the axis of Vzz; Au3's d orbitals hold 9.67 electrons, and dxy + dx²−y² − (dxz + dyz)/2 − dz² is +0.06, with z along the axis of Vzz. These counts move charge from anions to cations, so they compare only between sites with like neighbours, and to about 0.03 electron. A positive imbalance makes Vzz more positive, but uneven p orbitals, which aren't counted, often outweigh it.", "The gradient at Au1, Au2 and Au3 is less sure than the known error says. Those of linear gold(I) were 11 to 38% too small, and those of square-planar gold(III) up to 1.9 mm/s off, most of all where the measured one is near zero.", "At Ag, Ga1 and Ga2, a coarser mesh of k-points may change the gradient by up to a quarter, or by 0.04 × 10²¹ V/m² where it is small.", "Where the asymmetry is near 1, Vzz's sign and axis say little."]}, "run_times": {"this_property": ["r²SCAN single point with electric field gradients (11 atoms, 972 k-points): 43 s on 16 vCPUs (Intel Xeon).", "r²SCAN single point with electric field gradients on a coarser k-mesh as a check (11 atoms, 441 k-points): 68 s on 4 vCPUs (Intel Xeon).", "r²SCAN single point (11 atoms, 441 k-points): 30 s on 16 vCPUs (Intel Xeon).", "Together these used 24 vCPU-minutes."]}}